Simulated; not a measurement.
{"formula": "PtGe", "space_group": "Pnma", "property": "relaxed structure and ground state", "method": {"name": "PBEsol", "program": "VASP 6.6.1", "in_general": "The crystal is relaxed with density functional theory in VASP, a plane-wave PAW code, using PBEsol, a GGA functional, with spin. DFT starts from a learned potential's guess (PET-MAD or PET-OMat) where that lies near the starting structure, and from the starting structure too where the guess goes far. A few collinear magnetic orders are tried wherever a moment survives, and the relaxation keeps the starting symmetry unless such an order lowers it. All this is at 0 K, for perfectly ordered crystals, without zero-point energy, spin–orbit coupling, a Hubbard U or long-range dispersion forces. VASP gives the energies, forces and stresses, and our own optimiser moves the atoms and the cell, with the stress corrected for the finite cutoff."}, "values": {"volume_Å3_per_atom": 16.19, "density_g_per_cm3": 13.73, "formation_energy_eV_per_atom": -0.504, "band_gap_eV": 0.0, "magnetic_order": "none"}, "structure": {"cell": {"a": 5.735, "b": 3.71, "c": 6.086}, "sites": [["Pt", "4c", -0.0005, 0.25, 0.1911], ["Ge", "4c", 0.315, 0.25, 0.9113]], "relaxed_in": "PBEsol", "starting_structure": "a measured one from the Crystallography Open Database", "before_relaxation": {"space_group": "Pnma", "cell": {"a": 5.719, "b": 3.697, "c": 6.084}, "sites": [["Pt", "4c", 0.0005, 0.25, 0.1908], ["Ge", "4c", 0.315, 0.25, 0.91]]}}, "measured": ["Measured at an unlisted temperature: a = 5.719 Å, b = 3.697 Å and c = 6.084 Å (Graeber et al., Acta Crystallographica B 29, 1991, 1973; COD 2107071). The relaxed volume is 0.7% larger. In the measured cell, the relaxed fractional coordinates put every atom within 0.01 Å of its measured place."], "notes_on_the_results": {"notes": ["Relaxed PtGe: space group Pnma, 8 atoms in the primitive cell, 16.19 Å³ per atom, 13.73 g/cm³", "Neighbours: Pt has 6 Ge at 2.48 to 2.66 Å and 4 Pt (2 at 2.96 and 2 at 2.98 Å). Ge has 6 Pt at 2.48 to 2.66 Å. The shortest Ge–Ge distance is 3.02 Å.", "Formation energy: −0.504 eV per atom, from fcc Pt (space group Fm-3m) and Ge (space group Fd-3m).", "Magnetism: no moments. No lower state came from starting with parallel spins.", "Band gap (PBEsol): none, so it is a metal. Its electrons could fill whole bands, but these overlap the next by at least 1.51 eV. The density of states at the Fermi level, averaged over about 0.1 eV, is 0.25 per eV per atom."]}, "run_times": {"this_calculation": ["VASP, PBEsol single point, 4 runs (8 atoms): from 24 s (54 k-points, spin-polarised, light settings) to 41 s (350 k-points) on 16 vCPUs, summing to 2.1 min.", "The learned potential PET-OMat, finite-difference Hessian to precondition DFT's relaxation, 2 runs (8 atoms): 9 to 10 s each on 4 vCPUs (AMD EPYC).", "VASP, PBEsol relaxation, 2 runs (8 atoms, 4 steps): 2.2 min (350 k-points) and 3.4 min (144 k-points) on 16 vCPUs.", "VASP, PBEsol single point with band energies (8 atoms, 350 k-points, bands at 176 k-points): 1.9 min on 16 vCPUs (AMD EPYC).", "Together these used 2.6 vCPU-hours."]}}